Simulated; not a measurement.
{"formula": "Na2YMnSe4", "space_group": "P2/m", "property": "magnetic ground state among collinear orders", "method": {"name": "r²SCAN", "program": "dft", "known_error": "On metals of V to Ni other than oxides and halides in our tests, it told rightly whether a magnet has a net moment or is an antiferromagnet in 82 of 96, made strong magnets' net moments 14% too large on average, and gave moments to 13 of 22 that have no magnetic order. Its competing phases and elements may have used any of our builds. Put on one zero, their energies agreed within 0.13 meV per atom in nine of ten, but about one magnetic run in fifty ended in another state."}, "notes": ["The moments are spins alone, and a site's is that within a sphere whose radius is about 0.4 of its atom's shortest bond.", "A label such as Se1 counts that element's sites, in the structure's order.", "The polarisation is averaged over about 0.1 eV.", "Without a U, r²SCAN can turn an insulating sulfide or selenide with moments into a metal, as r²SCAN did GaV₄S₈ in our tests, though most such metals had no gap in HSE06 either.", "r²SCAN can give a metal moments that are too large, or that the real one lacks, and can choose the wrong order."], "caution": "Some of these results are doubtful; see the notes after them.", "values": {"magnetic_order": "ferromagnetic", "kind_of_order_is_decided_in_this_method": true, "net_moment_μB_per_formula_unit": 4.0, "magnetisation_T": 0.25, "site_moments_μB": {"Mn": 4.06, "Se1": -0.05, "Se2": -0.07}, "spin_polarisation_at_fermi_level_percent": 100, "whole_band_gap_of_the_insulating_spin_eV": 1.87, "list_of_orders": [{"order": "parallel spins", "energy_meV_per_magnetic_atom": 0}, {"order": "spins opposed in none of the Mn–Mn pairs at 4.00 Å, none at 6.83 Å and half at 7.28 Å", "energy_meV_per_magnetic_atom": 7.9}, {"order": "spins opposed in none of the Mn–Mn pairs at 4.00 Å, none at 6.83 Å and all at 7.28 Å", "energy_meV_per_magnetic_atom": 13.4}, {"order": "spins opposed in all of the Mn–Mn pairs at 4.00 Å, all at 6.83 Å and all at 7.28 Å", "energy_meV_per_magnetic_atom": 33}]}, "structure": {"cell": {"a": 6.832, "b": 4.004, "c": 7.284, "beta": 108.18}, "sites": [["Na", "1a", 0, 0, 0], ["Na", "1e", 0.5, 0.5, 0], ["Y", "1f", 0, 0.5, 0.5], ["Mn", "1g", 0.5, 0, 0.5], ["Se", "2m", 0.2629, 0, 0.7233], ["Se", "2n", 0.2761, 0.5, 0.2818]], "relaxed_in": "r²SCAN", "starting_structure": "a calculated one from the Alexandria database"}, "ground_state": {"method": "r²SCAN", "program": "dft", "energy_above_hull_meV_per_atom": 47}, "notes_on_the_results": {"notes": ["By their coarse meshes of k-points, the list's energies can be several meV off.", "This is the lowest state found from nine collinear starts. The list's distances and energies, per Mn, are from rougher runs with fewer k-points, on the structure relaxed from parallel spins. With the two compared states relaxed and with the full k-points, the best other state of short period (spins opposed in none of the pairs at 4.00 Å, none at 6.83 Å and all at 7.28 Å) lies 12.4 meV per Mn higher. An order that turns over less often, as with two layers up and two down, or unevenly, as with one spin in four, lies closer to parallel spins, at +8.0 meV per Mn with the full k-points, but isn't counted as the best other state. The list leaves out further states, from +39 up.", "It is a half-metal, with its gap in the minority spin."]}}